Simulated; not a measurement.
{"formula": "Ca2Ga2GeO7", "space_group": "P2_1", "property": "electric field gradients and quadrupole couplings", "method": {"name": "r²SCAN", "program": "dft", "known_error": "In our tests on 74 crystals, 83 quadrupole couplings of various elements lay typically 10% from the measured ones, and within 25% four times in five, though small ones can be far off."}, "notes": ["The gradients are for atoms at rest. Vzz is the tensor's principal value of largest size. A coupling is the size of eQVzz/h, for the isotope's tabulated quadrupole moment Q (Stone, IAEA, INDC(NDS)-0833, 2021). A site's number counts its element's sites in the structure's order.", "The remaining notes are on the crystal's structure and ground state.", "The gap in r²SCAN is typically 20 to 30% too narrow, by our tests."], "caution": "Some of these results are doubtful; see the notes after them.", "structure": {"cell": {"a": 5.183, "b": 7.878, "c": 7.905, "beta": 91.38}, "sites": [["Ca", "2a", 0.004, 0, 0.3942], ["Ca", "2a", 0.0259, 0.317, 0.0704], ["Ga", "2a", 0.4695, 0.5233, 0.8966], ["Ga", "2a", 0.497, 0.6673, 0.2558], ["Ge", "2a", 0.4519, 0.812, 0.6072], ["O", "2a", 0.1869, 0.024, 0.1109], ["O", "2a", 0.2168, 0.3074, 0.3912], ["O", "2a", 0.2901, 0.3332, 0.8206], ["O", "2a", 0.2979, 0.5661, 0.0931], ["O", "2a", 0.2815, 0.7479, 0.4204], ["O", "2a", 0.2994, 0.0097, 0.6331], ["O", "2a", 0.3025, 0.6859, 0.7609]], "relaxed_in": "r²SCAN", "starting_structure": "a calculated one from the Materials Project"}, "values": {"sites": {"Ca1": {"Vzz_1e21_V_per_m2": -2.7, "asymmetry": 0.35, "isotope": "43Ca", "quadrupole_coupling_size_MHz": 2.66, "highest_NQR_line_MHz": 0.563}, "Ca2": {"Vzz_1e21_V_per_m2": -3.98, "asymmetry": 0.2, "isotope": "43Ca", "quadrupole_coupling_size_MHz": 3.92, "highest_NQR_line_MHz": 0.837}, "Ga1": {"Vzz_1e21_V_per_m2": -8.48, "asymmetry": 0.52, "Vzz_axis": "towards a neighbouring O", "isotope": "69Ga", "quadrupole_coupling_size_MHz": 35.1, "highest_NQR_line_MHz": 18.3}, "Ga2": {"Vzz_1e21_V_per_m2": 3.55, "asymmetry": 0.65, "Vzz_axis": "at 87° to its shortest bond (to O)", "isotope": "69Ga", "quadrupole_coupling_size_MHz": 14.7, "highest_NQR_line_MHz": 7.85}, "Ge": {"Vzz_1e21_V_per_m2": -8.1, "asymmetry": 0.16, "isotope": "73Ge", "quadrupole_coupling_size_MHz": 38.4, "highest_NQR_line_MHz": 6.38}, "O1": {"Vzz_1e21_V_per_m2": 6.67, "asymmetry": 0.06, "isotope": "17O", "quadrupole_coupling_size_MHz": 4.13, "highest_NQR_line_MHz": 1.24}, "O2": {"Vzz_1e21_V_per_m2": 10.1, "asymmetry": 0.19, "isotope": "17O", "quadrupole_coupling_size_MHz": 6.27, "highest_NQR_line_MHz": 1.87}, "O3": {"Vzz_1e21_V_per_m2": -4.89, "asymmetry": 0.88, "isotope": "17O", "quadrupole_coupling_size_MHz": 3.02, "highest_NQR_line_MHz": 0.816}, "O4": {"Vzz_1e21_V_per_m2": -5.27, "asymmetry": 0.9, "isotope": "17O", "quadrupole_coupling_size_MHz": 3.26, "highest_NQR_line_MHz": 0.878}, "O5": {"Vzz_1e21_V_per_m2": 6.75, "asymmetry": 0.88, "isotope": "17O", "quadrupole_coupling_size_MHz": 4.18, "highest_NQR_line_MHz": 1.13}, "O6": {"Vzz_1e21_V_per_m2": 6.96, "asymmetry": 0.94, "isotope": "17O", "quadrupole_coupling_size_MHz": 4.31, "highest_NQR_line_MHz": 1.15}, "O7": {"Vzz_1e21_V_per_m2": 6.95, "asymmetry": 0.55, "isotope": "17O", "quadrupole_coupling_size_MHz": 4.3, "highest_NQR_line_MHz": 1.23}}}, "ground_state": {"method": "r²SCAN", "program": "dft", "energy_above_hull_meV_per_atom": 23, "magnetic_order": "none"}, "notes_on_the_results": {"notes": ["By Löwdin's projections, Ga1's p orbital along the axis of Vzz holds 0.47 electrons, and the two across it 0.44 each on average; Ga2's p orbital along the axis of Vzz holds 0.42 electrons, and the two across it 0.43 each on average. These counts move charge from anions to cations, so they compare only between sites with like neighbours, and to about 0.03 electron. In our tests an imbalance of under 0.2 electron followed the gradient poorly.", "Where the asymmetry is near 1, Vzz's sign and axis say little."]}, "run_times": {"this_property": ["r²SCAN single point with electric field gradients (24 atoms, 126 k-points): 21 s on 16 vCPUs (AMD EPYC).", "r²SCAN single point (24 atoms, 126 k-points): 23 s on 16 vCPUs (AMD EPYC).", "Together these used 12 vCPU-minutes."]}}